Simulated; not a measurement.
{"formula": "Mg2TaN3", "space_group": "C2/m", "property": "point defect", "of": {"defect": "Al on Mg's site", "site": ["Mg", "2d", 0, 0.5, 0.5]}, "method": {"name": "HSE06 supercell at one k-point, with the atoms held where r²SCAN left them after a search in PBEsol, and corrected for its size", "program": "VASP 6.6.1, with our DFT code for the band gap and the permittivities, and pydefect 0.10.1 for the correction", "known_error": "Twenty donors' levels were 0.13 eV from measured ones on average, but the eight deeper than 0.1 eV were 0.3 off and the worst 1.2."}, "notes": ["Charges from +1 to −1 were calculated, in a supercell of 96 atoms whose images lie 10.7 Å apart. There, at one mean-value k-point, away from Γ, VASP relaxed twelve defect structures with PBEsol, and then, with r²SCAN, the best at each charge that the defect held. A relaxation stops, often at its first step in the second functional, once it is predicted to gain under 4 meV more in the first or 8 meV in the second, and that gain is counted. One that runs out of steps may have up to 50 meV left. The size correction (after Kumagai and Oba) uses a static permittivity of 22 to 81 by axis. Of three sites it is on the one that is lowest at a charge of +1, by 0.19 and 0.20 eV in PBEsol. Its other charges were started only there, and on another site its levels may differ.", "Only the nearest neighbours are listed, so longer bonds may be left out.", "A shallow level's depth isn't the hybrid's own, since the model takes its mass and permittivity from the study in r²SCAN.", "The remaining notes are on the crystal's structure and ground state.", "The gap in r²SCAN is typically 20 to 30% too narrow, by our tests."], "caution": "Some of these results are doubtful; see the notes after them.", "structure": {"cell": {"a": 5.35, "b": 9.251, "c": 5.351, "beta": 109.64}, "sites": [["Mg", "2a", 0, 0, 0], ["Mg", "2d", 0, 0.5, 0.5], ["Mg", "4g", 0, 0.3372, 0], ["Ta", "4h", 0, 0.168, 0.5], ["N", "4i", 0.2308, 0, 0.7377], ["N", "8j", 0.2479, 0.1743, 0.2672]], "relaxed_in": "r²SCAN", "starting_structure": "a guess, made by putting other elements into another crystal's structure, and relaxing or resizing it with learned potentials"}, "values": {"host_band_gap_eV": 2.13, "stable_charges": [1, 0], "transition_levels": [{"charges": "+1/0", "above_valence_band_eV": 2.13, "below_conduction_band_eV": 0.0, "kind": "shallow donor"}]}, "ground_state": {"method": "r²SCAN", "program": "our DFT code", "energy_above_hull_meV_per_atom": 0, "magnetic_order": "none"}, "notes_on_the_results": {"notes": ["VASP then ran HSE06 on two of the defect's structures and on the perfect cell, with the atoms held. Those are the states that were stable in r²SCAN or might become so, and the hybrid hasn't tested any other charge. The valence-band top is the perfect cell's highest level, moved by r²SCAN's step from its k-point to the true top, and the gap of 2.1 eV is HSE06's by our DFT code. These values leave out spin–orbit coupling, which narrows the ground state's gap by 0.03 eV.", "As the Fermi level rises through the gap, the defect's charge goes from +1 to 0. (+1/0) is shallow: no deeper state of its electron was found, and a hydrogen-like model with a calculated band mass of 0.42 free-electron masses binds it by under 0.01 eV. No negative state was found to be stable in the gap.", "Counting from the valence-band top, the study from r²SCAN's energies, in the same gap, has (+1/0) shallow, under 0.01 eV from the conduction-band bottom by a hydrogen-like model.", "At a charge of +1, it has 6 N at 2.10 to 2.13 Å, where Mg had 6 N at 2.21 Å.", "In HSE06 some of the charge is in a band at a charge of 0, so that state is left out.", "At a charge of −1 the extra electrons spread widely from each of the search's usual starting structures that settled in PBEsol, whose conduction band lies too low. So four distorted starting structures were relaxed again at a k-point where that band lies 0.34 eV higher. None gave a settled structure with those electrons localised in the gap. A DX centre isn't ruled out.", "These further numbers aren't settled. A state at a charge of 0 isn't counted, since some of the charge is in a band. If it is counted, then by HSE06's own states, at +1 and 0, (+1/0) lies 0.25 eV inside the conduction band. The energy of so spread an electron depends on the cell. At its one k-point, the perfect crystal's lowest empty level lies 0.41 eV above the conduction-band bottom, and the electron gains up to 0.13 eV by exchange with itself."]}, "run_times": {"this_property": ["Our DFT code, r²SCAN single point (12 atoms, 84 k-points): 6 s on 4 vCPUs (AMD EPYC).", "Our DFT code, HSE06 single point with band energies (12 atoms, 84 k-points, bands at 2 k-points): 51 s on 16 vCPUs (AMD EPYC).", "Our DFT code, r²SCAN single point with band energies (12 atoms, 180 k-points, bands at 4 k-points): 6 s on 4 vCPUs (AMD EPYC).", "Our DFT code, r²SCAN DFPT Γ-point phonons, permittivity and Born charges with their ground state (12 atoms, 5×5×5 k-mesh, further k-points of its own for the field's response): 26 s on 16 vCPUs (AMD EPYC).", "pydefect, finite-size charge corrections, 12 runs: 2 to 4 s each on 4 vCPUs, summing to 35 s.", "Its runs, timed or not, include those on the perfect crystal, and the semilocal search for the defect's structures."]}}